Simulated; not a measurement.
{"formula": "CaSnF4", "space_group": "P4/mmm", "property": "spin–orbit splittings at the band edges", "method": {"name": "r²SCAN with spin–orbit coupling", "program": "dft", "known_error": "In our tests on 11 semiconductors with no atom heavier than tellurium, r²SCAN's split-off energies were typically 5% under the measured ones (in Carrier and Wei, arXiv:cond-mat/0403409), while its gaps are usually too narrow, and its spin splittings have had only one test against measurement (Sakano et al., arXiv:1205.3005)."}, "notes": ["The bands, and so the gap, were made self-consistent with spin–orbit coupling, with no atom moved.", "The crystal has an inversion, which with time reversal keeps every level twofold, so no band's spins are split.", "The remaining notes are on the crystal's structure and ground state.", "The gap of a halide in r²SCAN is typically 25 to 35% too narrow, by our tests."], "structure": {"cell": {"a": 3.957, "c": 5.707}, "sites": [["Ca", "1a", 0, 0, 0], ["Sn", "1d", 0.5, 0.5, 0.5], ["F", "4i", 0, 0.5, 0.2344]], "relaxed_in": "r²SCAN", "starting_structure": "a calculated one from the Materials Project"}, "values": {"r²SCAN_gap_without_the_coupling_eV": 3.74, "r²SCAN_gap_with_the_coupling_eV": 3.71, "valence_top_at": "A", "conduction_bottom_at": "Z", "valence_spin_splitting_meV": 0, "valence_spin_splitting_coefficient_α_eV_Å": 0, "conduction_spin_splitting_meV": 0, "conduction_spin_splitting_coefficient_α_eV_Å": 0}, "ground_state": {"method": "r²SCAN", "program": "dft", "energy_above_hull_meV_per_atom": 88, "magnetic_order": "none"}, "notes_on_the_results": {"notes": ["Without the coupling, neither edge is a threefold level that lies clear of the other bands, so no split-off energy is given."]}, "run_times": {"this_property": ["r²SCAN+SOC single point with band energies (6 atoms, 96 k-points, with a search for the band edges over many further k-points): 6 s on 16 vCPUs (AMD EPYC)."]}}